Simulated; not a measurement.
{"formula": "HfRuIrAl", "space_group": "F-43m", "property": "Seebeck coefficient against doping and temperature", "of": {"carriers": "electrons"}, "method": {"name": "Boltzmann equation at a constant relaxation time, on r²SCAN's bands with spin–orbit coupling", "program": "The DFT code and BoltzTraP2 26.3.1", "known_error": "In our tests on six undoped semimetals at 300 K, it had the wrong sign in four, and missed the measured coefficients by 9 to 177 μV/K. In later tests with the DFT code on ScAs and WSi₂, whose bands overlap by over 1 eV, it had the right signs, and missed their small coefficients by up to 7 μV/K. In our tests on 18 doped crystals with gaps under 1 eV in r²SCAN, it missed 76 measured coefficients by 24 μV/K in the median, and nine in ten by under 100."}, "notes": ["BoltzTraP2 interpolated the bands from 249 k-points that symmetry leaves distinct, and misses further points near the edges by about 3 meV.", "In an intermetallic compound of a transition metal, HSE06 can make the gap far too wide.", "Each mass is that of one parabolic band with as many electrons and the same conductivity or Seebeck coefficient. Those are of the electrons alone, and count the undoped crystal's own among them.", "While one sign of carrier conducts, the coefficient depends on how the relaxation time changes with energy, and not on its length. The second set of values has scattering in proportion to the density of states, which in doped crystals missed measurements by more, nearly always falling short, and sometimes had the wrong sign.", "The highest power factor is sought among the dopings of 10¹⁷ to 10²¹ per cm³ that give the coefficient the carriers' own sign, and leave the Fermi level within 0.5 eV of the gap.", "Doping only moves the Fermi level in the static crystal's bands, which is crude at 10²¹ per cm³. Phonon drag and polarons are left out, and whether the crystal can be so doped or so heated isn't calculated.", "The remaining notes are on the crystal's structure and ground state.", "The ground state's two gaps alone don't show whether spin–orbit coupling has inverted the bands.", "In an intermetallic compound, boride, carbide or silicide of a transition metal, the gap in r²SCAN can be too wide as well as too narrow."], "caution": "Some of these results are doubtful; see the notes after them.", "values": {"net_doping_per_cm3": [1e+18, 1e+19, 1e+20, 1e+21], "seebeck_coefficient_microvolt_per_K": {"300 K": [-33, -221, -204, -53], "600 K": [-32, -70, -220, -103], "900 K": [-21, -36, -149, -142]}, "seebeck_coefficient_with_scattering_by_density_of_states_microvolt_per_K": {"300 K": [141, 156, -107, -29], "600 K": [88, 93, 71, -51], "900 K": [78, 79, 83, -36]}, "conductivity_over_relaxation_time_1e18_per_ohm_m_s": {"300 K": [1.1, 1.4, 8.7, 71], "600 K": [4.9, 4.9, 9.0, 65], "900 K": [10, 10, 12, 58]}, "undoped_seebeck_coefficient_microvolt_per_K": {"300 K": -6, "600 K": -28, "900 K": -20}, "undoped_seebeck_coefficient_with_scattering_by_density_of_states_microvolt_per_K": {"300 K": 136, "600 K": 88, "900 K": 78}, "undoped_conductivity_over_relaxation_time_1e18_per_ohm_m_s": {"300 K": 1.1, "600 K": 4.9, "900 K": 10}, "undoped_carriers_of_each_sign_per_cm3": {"300 K": 3.9e+18, "600 K": 2.2e+19, "900 K": 5.5e+19}, "fermi_level_above_the_conduction_band_bottom_eV": {"300 K": [-0.08, -0.05, 0.01, 0.15], "600 K": [-0.13, -0.12, -0.04, 0.13], "900 K": [-0.17, -0.16, -0.1, 0.1]}, "conductivity_mass_in_electron_masses": {"300 K": [0.32, 0.32, 0.32, 0.39], "600 K": [0.36, 0.36, 0.37, 0.44], "900 K": [0.42, 0.42, 0.43, 0.49]}, "seebeck_mass_in_electron_masses": {"300 K": [2.2, 2.2, 2.2, 1.8], "600 K": [2.0, 2.0, 2.0, 1.9], "900 K": [2.0, 2.0, 2.0, 1.9]}, "highest_power_factor_over_relaxation_time_1e10_W_per_m_K2_s": {"300 K": 40, "600 K": 79, "900 K": 120}, "doping_at_that_power_factor_per_cm3": {"300 K": 2e+20, "600 K": 5e+20, "900 K": 9e+20}, "seebeck_coefficient_at_that_power_factor_microvolt_per_K": {"300 K": -148, "600 K": -154, "900 K": -146}, "gap_of_these_bands_eV": 0.07}, "structure": {"cell": {"a": 6.249}, "sites": [["Hf", "4a", 0, 0, 0], ["Ru", "4c", 0.25, 0.25, 0.25], ["Ir", "4d", 0.75, 0.75, 0.75], ["Al", "4b", 0.5, 0.5, 0.5]], "relaxed_in": "r²SCAN", "starting_structure": "a calculated one from the Alexandria database"}, "ground_state": {"method": "r²SCAN", "program": "dft", "energy_above_hull_meV_per_atom": 0, "magnetic_order": "none"}, "notes_on_the_results": {"notes": ["The undoped crystal's own electrons and holes change the coefficient by 10 μV/K or more up to 10¹⁹ per cm³ at 300 K, up to 10²⁰ at 600 K and up to 10²⁰ at 900 K, and the second set's often at heavier doping and lower temperature too. Those values hang on the gap, and on giving electrons and holes the same relaxation time. HSE06 gives these bands a gap of 0.49 eV.", "The bands have a gap of 0.07 eV, against a gap of 0.16 eV without spin–orbit coupling. A narrow gap or an overlap can change much with the method, and these results with it.", "Within 0.3 eV of their bottom, the conduction bands have minima at X (3 valleys). Valleys with a barrier of under 15 meV between them count as one.", "The undoped values hang on the gap, and the coefficient above all on the assumption that electrons and holes have the same relaxation time. At 300, 600 and 900 K the two sets disagree even in its sign, so the bands alone don't settle it."]}, "run_times": {"this_property": ["r²SCAN+SOC single point with band energies, 4 runs (4 atoms, 7×7×7 k-mesh): from 19 s (bands at 35 k-points) to 30 s (bands at 100 k-points) on 4 vCPUs (Intel Xeon), summing to 1.7 min.", "BoltzTraP2, band interpolation and Boltzmann transport (4 atoms, 12 bands, 249 irreducible k-points): 29 s on 4 vCPUs (AMD EPYC).", "BoltzTraP2, band interpolation and search for valleys (4 atoms, 12 bands, 249 irreducible k-points): 41 s on 4 vCPUs (AMD EPYC).", "Together these used 11 vCPU-minutes."]}}